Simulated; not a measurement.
{"title": "Selective deposition: H₂ [hydrogen] on what Ru(PhEt)(Et-chd) [(1-ethyl-1,4-cyclohexadiene)(ethylbenzene)ruthenium] leaves on methylated amorphous SiO₂ (a model of SiOCH), with 2.8 Si–CH₃ and 1.4 OH per nm²", "notation": "A star marks what is bound to the surface. ·H marks a molecule or ligand that has taken up a hydrogen. PhEt is ethylbenzene and Et-chd is 1-ethyl-1,4-cyclohexadiene. ·H₂ marks one that has taken up two. Where an atom is called the face's, it may be the fragment's.", "series": [{"series": "Selective deposition: H₂ [hydrogen] on what Ru(PhEt)(Et-chd) [(1-ethyl-1,4-cyclohexadiene)(ethylbenzene)ruthenium] leaves on each surface", "what_changes": "the surface"}, {"series": "Selective deposition: H₂ [hydrogen] on what each precursor leaves on methylated amorphous SiO₂ (a model of SiOCH), with 2.8 Si–CH₃ and 1.4 OH per nm²", "what_changes": "the precursor"}, {"series": "Selective deposition: each co-reactant on what Ru(PhEt)(Et-chd) [(1-ethyl-1,4-cyclohexadiene)(ethylbenzene)ruthenium] leaves on methylated amorphous SiO₂ (a model of SiOCH), with 2.8 Si–CH₃ and 1.4 OH per nm²", "what_changes": "the co-reactant"}], "method": {"slab": "The slab was cut from a glass that the learned potential PET-MAD-S 1.6 quenched from the melt, and that r²SCAN+rVV10 relaxed to zero stress. Its lower part is held, and the cut bonds there are capped with H or OH. That potential chose which silanols to condense, and CH₃ then took the place of four of the six OH that were left. One OH lies in the open, and the other is sheltered, on a Si that also bears a CH₃. r²SCAN+rVV10 relaxed that, and found none of a learned potential's annealed forms lower. It carries the product of the fastest first reaction that was found, O–H* + Ru(PhEt)(Et-chd) → O–Ru(PhEt)(Et-chd·H)*. For this record DFT relaxed all but the 34 held atoms of the slab's 148 (RuSi₂₉C₂₀H₄₂O₅₆), in a periodic cell of 12.05 by 12.04 Å at 91° (1.45 nm²) that is 30 Å high.", "dft": "Plane-wave PAW DFT, with a cutoff of 540 eV (around which the plane waves fade out), the Γ point alone, Gaussian smearing of 0.01 eV and a dipole correction. Each gas is one molecule in a box, at the same cutoff. Structures were converged on r²SCAN+rVV10's own forces, to 0.03 eV/Å unless a doubt says otherwise, by our optimiser, in which a learned potential only chooses the next point. Each energy is then a single point with a search for lower electronic states, magnetic ones included. The values in HSE06-D3(BJ), optB88-vdW, rev-vdW-DF2 and ωB97M-V are such single points on r²SCAN+rVV10's structures, and not those methods' own minima or saddles.", "search_for_poses": "The bound state is the lowest unreacted one that the searches for reactions met, so only places near the reacting sites were tried.", "search_for_reactions": "The sorts of reaction were chosen by rule, from the molecule's groups and the face's sites. Each was searched with the potential PET-MAD (PET-MAD-S 1.6, learned from r²SCAN without spin), with D3(BJ) added, from many docked starts at a few sites of each kind, by climbing from half-made bonds and by driving them. A second search with a learned potential proposed further paths. DFT followed the likeliest paths of the likeliest sorts, going by their tops and by how firmly their products are held. A product is its own path's, and a lower one may lie at another site. A saddle has a negative curvature in DFT, and was followed down on both sides. No barrier was searched for between the gas, the bound state and a path's own start. A lower path, or another reaction altogether, may exist.", "warnings": "The optimiser's points go through the program's interface for dynamics, which can warn of a trajectory's energy whenever the search jumps to an unrelated structure. A real change of electronic state at a given structure shows against its single point, and is then listed as a doubt.", "states": "All of these are r²SCAN+rVV10's, unless a key names another method. An atom's number is its place in the cell, and a bonded neighbour is any atom within about 1.3 times the sum of the covalent radii, which at a saddle can be a mere contact. Energies count from the surface before the step, with any arriving gas far away. An imaginary wavenumber is from DFT's curvature along a direction that the optimiser's model gave, so its size is a lower limit. A slab's gap and edges are those of the whole thin slab at its k-points, surface states and underside included, so they aren't the material's own. Where a molecule has no bound empty level, its LUMO is a state of its box. The dipole is the whole cell's, and is positive where its positive end is on top. Positions are those of the molecule and the atoms that hold it, with the vacuum along +z."}, "known_errors": ["This method's transition states missed our check against measurements: r²SCAN+rVV10 put 18 of 19, mostly of small molecules on silicon and metals, lower against the gas than experiments do, and was off by 0.38 eV on average (76% of their mean size, or 3.7 decades in a rate at 250 °C), and rev-vdW-DF2 by 0.30 eV (59%). A second check judged r²SCAN+rVV10's mean errors by pass marks that we fixed beforehand. Its measurements are mostly of small molecules, and its desorptions mostly of weakly bound ones, near 200 K. The 55 free-energy barriers to desorption from metals were 22% off, mostly too high, which passes, but is no better than guessing one value for all (rev-vdW-DF2 was 30% off, mostly too low, and misses). Without Au and Ag r²SCAN+rVV10's error is 32%, which would miss. The 31 on bare oxides and graphite were 18% off, which passes (rev-vdW-DF2 was 29% off, and misses). The 20 prefactors of desorption were 1.5 decades off, mostly too high, which only just passes, but is no better than guessing one value for all. The 16 free-energy barriers to a first reaction on metals were 26% off, mostly too low, which misses (rev-vdW-DF2 was 26% off, mostly too low, and misses). The 14 free-energy barriers to a layer's decomposition on metals were 51% off, mostly too high, which misses, and is no better than guessing one value for all (rev-vdW-DF2 was 50% off, and misses). The worst was four times too high, in a perfect layer that left its fragments no free site, and 3 more layers gave no value. The 10 chances that a precursor reacts at a collision were 4.2 decades off, too high in 8, which misses, and is no better than guessing one value for all (rev-vdW-DF2 was 4.0 decades off, too high in 8, and misses). About half of those references are our estimates from the dose that saturates a face, whereas the calculation is for its best site. The 12 chances that H₂ or CH₄ reacts at a collision with a metal were 1.6 decades off, too high in 12, which passes (rev-vdW-DF2 was 1.0 decades off, too high in 10, and passes). The 43 full layers' densities were 27% off, which misses. On metals the outcome was right for 42 of 43 molecules that react on heating, and 18 of 27 that leave whole, which misses. Another 5 of its slowest cases hadn't ended. No rate was checked for a precursor of Mo, Ru or Hf, on a native oxide, or for any precursor on a layer.", "In r²SCAN+rVV10, 39 bound states moved by 0.02 eV on average (1% of the binding), and by 0.2 eV at most. The tops of 34 fastest reactions moved by 0.11 eV (11% of the barrier): four were lower by 0.1 to 0.5 eV, and three were higher, the worst by 0.8 and 1.2 eV. Once a slower reaction's top fell by 0.5 eV, which made it the fastest. Both searches share their potentials and their rules for sites, so they can miss the same path.", "Outside the rates, energies are electronic ones, extrapolated to no smearing, with no zero-point, thermal or entropy terms and no spin–orbit coupling. They hold for this slab and coverage, and the slab's size wasn't varied for this case.", "The face is one ideal slab, without steps, defects or impurities other than any that its description names, and it carries one such molecule in each cell.", "These are calculated steps on ideal slabs, and no forecast of whether or where a film grows, even where the methods agree. A rule that we built on such steps called 22 of 50 published cases of selective deposition rightly (44%), where always saying “no selectivity” gets 25.", "The SiOCH slab may not be in its lowest form. "], "doubts": ["This is one patch of 1.5 nm² of one glass, whose sites differ from each other and from other patches'. It has strained small rings, and hollows about 5 Å deep. Its methyls are all on top, where a real low-k film also has them inside, and often pores."], "binding": {"value": {"quantity": "adsorption energy, which is negative where it binds. With its sign turned it's the barrier to desorption, if none lies in the way of adsorption", "eV": {"r²SCAN+rVV10": -0.05, "HSE06-D3(BJ)": -0.07, "optB88-vdW": -0.09, "rev-vdW-DF2": -0.06, "ωB97M-V": -0.06}, "agreement": "The slab's 5 methods with dispersion agree on the sign, and span 0.04 eV, about a value near zero."}, "held_by": "no bond or hydrogen bond, going by distances", "shortest_distances_Å": {"its H to the face's H": 2.46}, "states": {"the surface alone": {"bonded_neighbours_Å": {"C130": "H141 1.09, H140 1.10, C131 1.51, C129 1.53", "H140": "C130 1.10"}, "bader_charges_e": {"C130": 0.08, "H140": -0.02}, "gap_eV": {"r²SCAN+rVV10": 2.76, "HSE06-D3(BJ)": 3.79}, "band_edges_from_the_vacuum_eV": {"r²SCAN+rVV10": {"highest_filled": -4.33, "lowest_empty": -1.57}, "HSE06-D3(BJ)": {"highest_filled": -4.81, "lowest_empty": -1.02}}, "dipole_e_Å": 0.54}, "the free molecule": {"bonded_neighbours_Å": {"H149": "H150 0.74"}, "bader_charges_e": {"H149": 0.0}, "homo_lumo_gap_eV": {"r²SCAN+rVV10": 10.91, "HSE06-D3(BJ)": 11.49}}, "the bound molecule": {"bonded_neighbours_Å": {"C130": "H141 1.09, H140 1.10, C131 1.51, C129 1.53", "H140": "C130 1.10", "H149": "H150 0.74"}, "bader_charges_e": {"C130": 0.08, "H140": -0.02, "H149": 0.0, "sum over the atoms from the gas": 0.0}, "gap_eV": {"r²SCAN+rVV10": 2.75, "HSE06-D3(BJ)": 3.78}, "dipole_e_Å": 0.55}}, "vibrations": {"method": "r²SCAN+rVV10, harmonic, with imaginary wavenumbers written as negative", "moving_atoms": "H2", "zero_point_energy_less_the_reactants_eV": 0.03, "wavenumbers_per_cm": [4399, 159, 128, 120, 74, 58]}, "positions_Å": "C129 0.93 4.03 19.27; C130 -0.03 2.92 18.84; C131 0.67 1.73 18.21; H140 -0.76 3.31 18.13; H141 -0.58 2.60 19.72; H149 -2.74 4.30 19.20; H150 -3.37 4.58 19.49"}, "reactions": [{"sort": "displacement of the fragment's PhEt", "equation": "Ru(PhEt)(Et-chd·H)* + H₂ → Ru(Et-chd·H)(H₂)* + PhEt, with further changes of bonds", "reacting_bonds": {"where_the_path's_search_began": "at the grafted Ru", "bonds_to_form": ["Ru110–H150"], "bonds_to_break": ["Ru110–C113", "Ru110–C114", "Ru110–C115", "Ru110–C116", "Ru110–C117", "Ru110–C118"], "pairs_that_the_search_drew_together": ["Ru110–H149"], "bonds_free_to_break_or_stay": ["H149–H150"]}, "outcome": "Two saddles were found on the path. Another proposed path has a saddle 0.45 eV lower in r²SCAN+rVV10, but was passed over, as its product was poorer or its other stages higher or not found.", "doubts": ["Where a top has no imaginary vibration, its softest one is taken as the reaction's.", "Some of these results are doubtful; see the notes after them."], "values": [{"quantity": "barrier, from the bound molecule to the highest saddle", "eV": {"r²SCAN+rVV10": 1.2, "HSE06-D3(BJ)": 1.16, "optB88-vdW": 1.21, "rev-vdW-DF2": 1.32, "ωB97M-V": 1.31}, "agreement": "The slab's 5 methods with dispersion span 0.16 eV, or 13% of r²SCAN+rVV10's value."}, {"quantity": "energy of the highest saddle, from the reactants apart", "eV": {"r²SCAN+rVV10": 1.15, "HSE06-D3(BJ)": 1.09, "optB88-vdW": 1.13, "rev-vdW-DF2": 1.25, "ωB97M-V": 1.25}, "agreement": "The slab's 5 methods with dispersion agree on the sign, and span 0.16 eV, or 14% of r²SCAN+rVV10's value."}, {"quantity": "reaction energy with all the products on the surface, from the reactants apart", "eV": {"r²SCAN+rVV10": -0.14, "HSE06-D3(BJ)": -0.28, "optB88-vdW": -0.16, "rev-vdW-DF2": -0.06, "ωB97M-V": -0.07}, "agreement": "The slab's 5 methods with dispersion agree on the sign, and span 0.22 eV, or 157% of r²SCAN+rVV10's value."}, {"quantity": "reaction energy with the by-product in the gas, from the reactants apart", "eV": {"r²SCAN+rVV10": 0.38, "HSE06-D3(BJ)": 0.33, "optB88-vdW": 0.53, "rev-vdW-DF2": 0.43, "ωB97M-V": 0.52}, "agreement": "The slab's 5 methods with dispersion agree on the sign, and span 0.20 eV, or 53% of r²SCAN+rVV10's value."}, {"quantity": "desorption energy of the by-product, which includes the surface's relaxation afterwards, with no barrier searched for", "eV": {"r²SCAN+rVV10": 0.53, "HSE06-D3(BJ)": 0.61, "optB88-vdW": 0.7, "rev-vdW-DF2": 0.49, "ωB97M-V": 0.59}, "agreement": "The slab's 5 methods with dispersion agree on the sign, and span 0.21 eV, or 40% of r²SCAN+rVV10's value."}], "states": [{"state": "the path's start", "is": "a minimum", "energy_eV": -0.05, "lengths_Å": {"Ru110–H150": 5.61, "Ru110–C113": 2.24, "Ru110–C114": 2.32, "Ru110–C115": 2.28, "Ru110–C116": 2.24, "Ru110–C117": 2.2, "Ru110–C118": 2.22, "Ru110–H149": 5.0, "H149–H150": 0.74}, "bonded_neighbours_Å": {"Ru110": "O106 2.09, 9 C at 2.17 to 2.32", "C113": "C114 1.41, C118 1.43, C112 1.50, Ru110 2.24", "C114": "H124 1.08, C115 1.41, C113 1.41, Ru110 2.32", "C115": "H125 1.08, C116 1.41, C114 1.41, Ru110 2.28", "C116": "H126 1.08, C115 1.41, C117 1.42, Ru110 2.24", "C117": "H127 1.08, C118 1.41, C116 1.42, Ru110 2.20", "C118": "H128 1.08, C117 1.41, C113 1.43, Ru110 2.22", "H149": "H150 0.74", "H150": "H149 0.74"}, "bader_charges_e": {"Ru110": 0.95, "C113": -0.06, "C114": -0.08, "C115": -0.08, "C116": -0.09, "C117": -0.06, "C118": -0.1, "H149": 0.0, "H150": -0.01, "sum over the atoms from the gas": 0.0}, "gap_eV": {"r²SCAN+rVV10": 2.75, "HSE06-D3(BJ)": 3.78}, "dipole_e_Å": 0.55}, {"state": "saddle 1", "is": "a saddle", "energy_eV": 1.05, "lengths_Å": {"Ru110–H150": 2.35, "Ru110–C113": 2.14, "Ru110–C114": 2.51, "Ru110–C115": 3.11, "Ru110–C116": 3.4, "Ru110–C117": 3.05, "Ru110–C118": 2.34, "Ru110–H149": 2.31, "H149–H150": 0.75}, "angles_deg": {"C113–Ru110–H150": 106, "C114–Ru110–H150": 88, "C115–Ru110–H150": 62, "C116–Ru110–H150": 49, "C117–Ru110–H150": 58, "C118–Ru110–H150": 84, "H149–H150–Ru110": 77}, "imaginary_wavenumber_per_cm": 207, "bonded_neighbours_Å": {"Ru110": "O106 2.03, C134 2.12, C135 2.12, C113 2.14, C131 2.15, C118 2.34, C114 2.51", "C113": "C114 1.44, C118 1.44, C112 1.51, Ru110 2.14", "C114": "H124 1.08, C115 1.38, C113 1.44, Ru110 2.51", "C115": "H125 1.08, C114 1.38, C116 1.41", "C116": "H126 1.08, C117 1.38, C115 1.41", "C117": "H127 1.08, C116 1.38, C118 1.42", "C118": "H128 1.08, C117 1.42, C113 1.44, Ru110 2.34", "H149": "H150 0.75", "H150": "H149 0.75"}, "bader_charges_e": {"Ru110": 0.87, "C113": -0.07, "C114": -0.09, "C115": -0.02, "C116": -0.02, "C117": -0.02, "C118": -0.12, "H149": 0.04, "H150": -0.03}, "gap_eV": {"r²SCAN+rVV10": 1.46, "HSE06-D3(BJ)": 2.56}, "dipole_e_Å": 0.41}, {"state": "intermediate 1", "is": "a minimum", "energy_eV": 0.77, "lengths_Å": {"Ru110–H150": 1.72, "Ru110–C113": 2.22, "Ru110–C114": 2.88, "Ru110–C115": 3.57, "Ru110–C116": 3.72, "Ru110–C117": 3.2, "Ru110–C118": 2.37, "Ru110–H149": 1.75, "H149–H150": 0.85}}, {"state": "saddle 2", "is": "a saddle", "energy_eV": 1.15, "lengths_Å": {"Ru110–H150": 1.72, "Ru110–C113": 3.21, "Ru110–C114": 3.63, "Ru110–C115": 3.95, "Ru110–C116": 3.9, "Ru110–C117": 3.48, "Ru110–C118": 3.1, "Ru110–H149": 1.73, "H149–H150": 0.87}, "angles_deg": {"C113–Ru110–H150": 101, "C114–Ru110–H150": 87, "C115–Ru110–H150": 66, "C116–Ru110–H150": 57, "C117–Ru110–H150": 68, "C118–Ru110–H150": 91, "H149–H150–Ru110": 76}, "imaginary_wavenumber_per_cm": 57, "bonded_neighbours_Å": {"Ru110": "H150 1.72, H149 1.73, O106 1.97, C131 2.07, C135 2.13, C134 2.21, C136 2.53", "C113": "C114 1.39, C118 1.40, C112 1.50", "C114": "H124 1.08, C115 1.39, C113 1.39", "C115": "H125 1.08, C116 1.39, C114 1.39", "C116": "H126 1.08, C115 1.39, C117 1.39", "C117": "H127 1.08, C116 1.39, C118 1.39", "C118": "H128 1.09, C117 1.39, C113 1.40", "H149": "H150 0.87, Ru110 1.73", "H150": "H149 0.87, Ru110 1.72"}, "bader_charges_e": {"Ru110": 0.84, "C113": -0.02, "C114": -0.03, "C115": -0.02, "C116": -0.02, "C117": -0.03, "C118": -0.05, "H149": -0.02, "H150": -0.02}, "gap_eV": {"r²SCAN+rVV10": 1.51, "HSE06-D3(BJ)": 2.78}, "dipole_e_Å": 0.42}, {"state": "the path's end", "is": "a minimum", "energy_eV": -0.14, "lengths_Å": {"Ru110–H150": 1.74, "Ru110–C113": 3.94, "Ru110–C114": 3.84, "Ru110–C115": 4.05, "Ru110–C116": 4.34, "Ru110–C117": 4.42, "Ru110–C118": 4.23, "Ru110–H149": 1.74, "H149–H150": 0.85}, "bonded_neighbours_Å": {"Ru110": "H147 1.54, H150 1.74, H149 1.74, O106 2.02, C136 2.12, C135 2.14, C134 2.16, C131 2.16", "C113": "C118 1.40, C114 1.40, C112 1.50", "C114": "H124 1.09, C115 1.39, C113 1.40", "C115": "H125 1.08, C114 1.39, C116 1.39", "C116": "H126 1.08, C117 1.39, C115 1.39", "C117": "H127 1.08, C116 1.39, C118 1.39", "C118": "H128 1.09, C117 1.39, C113 1.40", "H149": "H150 0.85, Ru110 1.74", "H150": "H149 0.85, Ru110 1.74"}, "bader_charges_e": {"Ru110": 0.85, "C113": -0.01, "C114": -0.02, "C115": -0.01, "C116": -0.02, "C117": -0.02, "C118": -0.03, "H149": 0.02, "H150": -0.02}, "gap_eV": {"r²SCAN+rVV10": 2.78, "HSE06-D3(BJ)": 4.0}, "dipole_e_Å": 0.29, "other_bonds_since_the_reactants": "Ru110–C136 and Ru110–H147 formed, and C136–H147 parted"}, {"state": "the surface after the step", "is": "a minimum", "lengths_Å": {"Ru110–H150": 1.75, "Ru110–H149": 1.75, "H149–H150": 0.85}, "bonded_neighbours_Å": {"Ru110": "H147 1.54, H150 1.75, H149 1.75, O106 2.01, C136 2.13, C135 2.14, C134 2.15, C131 2.17", "H149": "H150 0.85, Ru110 1.75", "H150": "H149 0.85, Ru110 1.75"}, "bader_charges_e": {"Ru110": 0.86, "H149": 0.01, "H150": -0.01}, "gap_eV": {"r²SCAN+rVV10": 2.65, "HSE06-D3(BJ)": 3.86}, "band_edges_from_the_vacuum_eV": {"r²SCAN+rVV10": {"highest_filled": -4.86, "lowest_empty": -2.21}, "HSE06-D3(BJ)": {"highest_filled": -5.65, "lowest_empty": -1.79}}, "dipole_e_Å": 0.35, "other_bonds_since_the_reactants": "Ru110–C136 and Ru110–H147 formed, and C136–H147 parted"}, {"state": "the leaving gas", "is": "a molecule of C₈H₁₀", "bonded_neighbours_Å": {"C113": "C118 1.39, C114 1.40, C112 1.50", "C114": "H124 1.09, C115 1.39, C113 1.40", "C115": "H125 1.08, C114 1.39, C116 1.39", "C116": "H126 1.08, C117 1.39, C115 1.39", "C117": "H127 1.08, C116 1.39, C118 1.39", "C118": "H128 1.09, C117 1.39, C113 1.39"}, "bader_charges_e": {"C113": -0.01, "C114": -0.03, "C115": -0.01, "C116": -0.01, "C117": -0.01, "C118": -0.03}, "homo_lumo_gap_eV": {"r²SCAN+rVV10": 5.24, "HSE06-D3(BJ)": 5.97}}], "positions_Å": {"saddle 2": "O106 -0.52 0.82 15.67; Ru110 -0.23 0.74 17.62; C111 -1.27 -4.32 18.52; C112 -0.68 -2.91 18.52; C113 -1.67 -1.84 18.87; C114 -2.86 -1.70 18.15; C115 -3.79 -0.73 18.48; C116 -3.56 0.13 19.55; C117 -2.38 0.03 20.27; C118 -1.44 -0.94 19.92; H119 -1.73 -4.55 19.49; H120 -2.03 -4.43 17.75; H121 -0.49 -5.06 18.33; H122 -0.25 -2.72 17.53; H123 0.15 -2.87 19.23; H124 -3.04 -2.36 17.31; H125 -4.71 -0.64 17.90; H126 -4.30 0.88 19.82; H127 -2.18 0.69 21.10; H128 -0.53 -1.05 20.50; C131 1.05 2.13 18.47; C134 1.79 0.15 16.95; C135 1.59 -0.15 18.29; C136 1.66 0.98 19.29; H149 -1.89 1.21 17.64; H150 -1.44 1.94 17.81", "the surface after the step": "Ru110 0.44 1.36 17.36; H149 -1.02 2.06 18.02; H150 -0.46 2.69 18.05"}, "notes_on_the_results": {"doubts": ["Its top has no imaginary vibration among the atoms that were moved, so it's very flat, or needs more of the face to move.", "By the path's end, C136–H147 parted too. The energies include that.", "At saddle 2 none of the step's own bonds is clearly forming or breaking: each is either well beyond a bond's length or little changed by the unstable mode, in which H107 moves most. So it's either a very loose saddle or that of another motion on the way, such as a group's turning. Values that rest on it are this path's, and a better path may lie lower.", "The single point of saddle 2 has a force of 0.30 eV/Å, where the run that made its structure had 0.02."]}}, {"sort": "scission of its H–H bond across the fragment's bond to the face", "equation": "Ru(PhEt)(Et-chd·H)* + H₂ → RuH(PhEt)(Et-chd·H)* + H*, with that H on an atom that held the fragment, and then RuC₁₆H₂₄ leaves to the gas", "reacting_bonds": {"where_the_path's_search_began": "with its hydrogen going to an O atom bonded to one Ru and one Si", "bonds_to_form": ["H150–O106", "Ru110–H149"], "bonds_to_break": ["H149–H150"], "bonds_free_to_break_or_stay": ["Ru110–O106"]}, "outcome": "One saddle was found on the path. Another proposed path has a saddle 0.11 eV lower in r²SCAN+rVV10, but was passed over, as its product was poorer or its other stages higher or not found. The by-product was then taken away and the rest relaxed by DFT, with no saddle for its leaving searched for.", "doubts": ["Some of these results are doubtful; see the notes after them."], "values": [{"quantity": "barrier, from the bound molecule to the highest saddle", "eV": {"r²SCAN+rVV10": 1.16, "HSE06-D3(BJ)": 1.16, "optB88-vdW": 1.15, "rev-vdW-DF2": 1.15, "ωB97M-V": 1.15}, "agreement": "The slab's 5 methods with dispersion span 0.01 eV, or 1% of r²SCAN+rVV10's value."}, {"quantity": "energy of the highest saddle, from the reactants apart", "eV": {"r²SCAN+rVV10": 1.11, "HSE06-D3(BJ)": 1.09, "optB88-vdW": 1.07, "rev-vdW-DF2": 1.08, "ωB97M-V": 1.09}, "agreement": "The slab's 5 methods with dispersion agree on the sign, and span 0.04 eV, or 4% of r²SCAN+rVV10's value."}, {"quantity": "reaction energy with all the products on the surface, from the reactants apart", "eV": {"r²SCAN+rVV10": -0.65, "HSE06-D3(BJ)": -0.81, "optB88-vdW": -0.52, "rev-vdW-DF2": -0.62, "ωB97M-V": -0.67}, "agreement": "The slab's 5 methods with dispersion agree on the sign, and span 0.29 eV, or 45% of r²SCAN+rVV10's value."}, {"quantity": "reaction energy with the by-product in the gas, from the reactants apart", "eV": {"r²SCAN+rVV10": 0.33, "HSE06-D3(BJ)": 0.31, "optB88-vdW": 0.71, "rev-vdW-DF2": 0.28, "ωB97M-V": 0.42}, "agreement": "The slab's 5 methods with dispersion agree on the sign, and span 0.43 eV, or 130% of r²SCAN+rVV10's value."}, {"quantity": "desorption energy of the by-product, which includes the surface's relaxation afterwards, with no barrier searched for", "eV": {"r²SCAN+rVV10": 0.98, "HSE06-D3(BJ)": 1.12, "optB88-vdW": 1.23, "rev-vdW-DF2": 0.9, "ωB97M-V": 1.09}, "agreement": "The slab's 5 methods with dispersion agree on the sign, and span 0.33 eV, or 34% of r²SCAN+rVV10's value."}], "states": [{"state": "the saddle", "is": "a saddle", "energy_eV": 1.11, "lengths_Å": {"H150–O106": 1.75, "Ru110–H149": 2.21, "H149–H150": 0.78, "Ru110–O106": 2.63}, "angles_deg": {"H149–H150–O106": 159, "Ru110–O106–H150": 57, "H150–H149–Ru110": 82, "O106–Ru110–H149": 61}, "imaginary_wavenumber_per_cm": 384, "bonded_neighbours_Å": {"O106": "Si71 1.56", "Ru110": "9 C at 2.12 to 2.36", "H149": "H150 0.78", "H150": "H149 0.78"}, "bader_charges_e": {"O106": -1.57, "Ru110": 0.88, "H149": -0.14, "H150": 0.16, "sum over the atoms from the gas": 0.01}, "gap_eV": {"r²SCAN+rVV10": 2.07, "HSE06-D3(BJ)": 3.16}, "dipole_e_Å": 0.74}, {"state": "the path's end", "is": "a minimum", "energy_eV": -0.65, "lengths_Å": {"H150–O106": 0.98, "Ru110–H149": 1.59, "H149–H150": 1.88, "Ru110–O106": 3.44}, "bonded_neighbours_Å": {"O106": "H150 0.98, Si71 1.59", "Ru110": "H149 1.59, 9 C at 2.13 to 2.33", "H149": "Ru110 1.59", "H150": "O106 0.98"}, "bader_charges_e": {"O106": -1.5, "Ru110": 0.66, "H149": -0.17, "H150": 0.63, "sum over the atoms from the gas": 0.46}, "gap_eV": {"r²SCAN+rVV10": 3.42, "HSE06-D3(BJ)": 4.19}, "dipole_e_Å": 0.18}, {"state": "the product without its by-product", "bonded_neighbours_Å": {"O106": "H150 0.96, Si71 1.62", "H150": "O106 0.96"}, "bader_charges_e": {"O106": -1.43, "H150": 0.61}, "gap_eV": {"r²SCAN+rVV10": 6.29, "HSE06-D3(BJ)": 7.32}, "dipole_e_Å": -0.13}], "notes_on_the_results": {"doubts": ["Its by-product was taken away and the rest relaxed. A short scan of any bond that held it met nothing harder than the reaction itself, but no saddle was searched for, so the rate is an upper limit."]}}, {"sort": "transfer of its hydrogen to the fragment's Et-chd·H", "equation": "Ru(PhEt)(Et-chd·H)* + H₂ → RuH(PhEt)* + Et-chd·H₂", "reacting_bonds": {"where_the_path's_search_began": "with its hydrogen going to a C atom bonded to three C and one Ru", "bonds_to_form": ["H150–C131", "Ru110–H149"], "bonds_to_break": ["H149–H150"], "bonds_free_to_break_or_stay": ["Ru110–C131"]}, "outcome": "Three saddles were found on the path. The product has a lower form, which DFT relaxed from another start, and the way to it wasn't calculated.", "doubts": ["Some of these results are doubtful; see the notes after them."], "values": [{"quantity": "barrier, from the bound molecule to the highest saddle", "eV": {"r²SCAN+rVV10": 1.27, "HSE06-D3(BJ)": 1.32, "optB88-vdW": 1.3, "rev-vdW-DF2": 1.41, "ωB97M-V": 1.44}, "agreement": "The slab's 5 methods with dispersion span 0.17 eV, or 13% of r²SCAN+rVV10's value."}, {"quantity": "energy of the highest saddle, from the reactants apart", "eV": {"r²SCAN+rVV10": 1.22, "HSE06-D3(BJ)": 1.25, "optB88-vdW": 1.21, "rev-vdW-DF2": 1.34, "ωB97M-V": 1.37}, "agreement": "The slab's 5 methods with dispersion agree on the sign, and span 0.16 eV, or 13% of r²SCAN+rVV10's value."}, {"quantity": "reaction energy with all the products on the surface, from the reactants apart", "eV": {"r²SCAN+rVV10": -1.04, "HSE06-D3(BJ)": -1.18, "optB88-vdW": -0.97, "rev-vdW-DF2": -0.92, "ωB97M-V": -1.16}, "agreement": "The slab's 5 methods with dispersion agree on the sign, and span 0.26 eV, or 25% of r²SCAN+rVV10's value."}, {"quantity": "reaction energy with the by-product in the gas, from the reactants apart", "eV": {"r²SCAN+rVV10": 0.29, "HSE06-D3(BJ)": 0.1, "optB88-vdW": 0.51, "rev-vdW-DF2": 0.34, "ωB97M-V": 0.16}, "agreement": "The slab's 5 methods with dispersion agree on the sign, and span 0.41 eV, or 141% of r²SCAN+rVV10's value."}, {"quantity": "the same, with the product in its settled form", "eV": {"r²SCAN+rVV10": 0.19, "HSE06-D3(BJ)": 0.0, "optB88-vdW": 0.4, "rev-vdW-DF2": 0.23, "ωB97M-V": 0.07}, "agreement": "The slab's 5 methods with dispersion span 0.40 eV, or 211% of r²SCAN+rVV10's value."}, {"quantity": "desorption energy of the by-product, which includes the surface's relaxation afterwards, with no barrier searched for", "eV": {"r²SCAN+rVV10": 1.33, "HSE06-D3(BJ)": 1.28, "optB88-vdW": 1.48, "rev-vdW-DF2": 1.26, "ωB97M-V": 1.32}, "agreement": "The slab's 5 methods with dispersion agree on the sign, and span 0.22 eV, or 17% of r²SCAN+rVV10's value."}], "notes": ["Where two minima follow each other on the path, the saddle between them wasn't located. They can differ in conformation or in bonding."], "states": [{"state": "saddle 1", "is": "a saddle", "energy_eV": 1.22, "lengths_Å": {"H150–C131": 3.2, "Ru110–H149": 2.48, "H149–H150": 0.75, "Ru110–C131": 2.09}, "angles_deg": {"H149–H150–C131": 82, "Ru110–C131–H150": 55, "H150–H149–Ru110": 92, "C131–Ru110–H149": 88}, "imaginary_wavenumber_per_cm": 49, "bonded_neighbours_Å": {"Ru110": "O106 2.00, C135 2.06, C131 2.09, C134 2.13, C115 2.24, C116 2.53", "C131": "C130 1.51, C132 1.52, C136 1.54, Ru110 2.09", "H149": "H150 0.75", "H150": "H149 0.75"}, "bader_charges_e": {"Ru110": 0.92, "C131": -0.1, "H149": 0.04, "H150": -0.03}, "gap_eV": {"r²SCAN+rVV10": 1.47, "HSE06-D3(BJ)": 2.76}, "dipole_e_Å": 0.38, "other_bonds_since_the_reactants": "Ru110–C113, Ru110–C117 and Ru110–C118 parted"}, {"state": "the path's end", "is": "a minimum", "energy_eV": -1.04, "lengths_Å": {"H150–C131": 1.1, "Ru110–H149": 1.57, "H149–H150": 1.95, "Ru110–C131": 3.71}, "bonded_neighbours_Å": {"Ru110": "H149 1.57, O106 2.06, 8 C at 2.14 to 2.36", "C131": "H150 1.10, C136 1.53, C132 1.53, C130 1.53", "H149": "Ru110 1.57", "H150": "C131 1.10"}, "bader_charges_e": {"Ru110": 0.91, "C131": 0.07, "H149": -0.15, "H150": -0.01}, "gap_eV": {"r²SCAN+rVV10": 2.76, "HSE06-D3(BJ)": 3.83}, "dipole_e_Å": 0.59}, {"state": "the surface after the step", "is": "a minimum", "lengths_Å": {"Ru110–H149": 1.6}, "bonded_neighbours_Å": {"Ru110": "H149 1.60, O106 1.96, C114 2.08, C115 2.12, C117 2.14, C116 2.17, C113 2.32, C118 2.33", "H149": "Ru110 1.60"}, "bader_charges_e": {"Ru110": 0.93, "H149": -0.22}, "gap_eV": {"r²SCAN+rVV10": 1.83, "HSE06-D3(BJ)": 3.18}, "band_edges_from_the_vacuum_eV": {"r²SCAN+rVV10": {"highest_filled": -4.63, "lowest_empty": -2.8}, "HSE06-D3(BJ)": {"highest_filled": -5.36, "lowest_empty": -2.18}}, "dipole_e_Å": 0.56}, {"state": "the settled product", "bonded_neighbours_Å": {"Ru110": "H149 1.61, O106 1.96, C113 2.10, C116 2.13, C114 2.13, C115 2.17, C118 2.30, C117 2.32", "H149": "Ru110 1.61"}, "bader_charges_e": {"Ru110": 0.92, "H149": -0.23}, "gap_eV": {"r²SCAN+rVV10": 1.85, "HSE06-D3(BJ)": 3.22}, "dipole_e_Å": 0.48}], "notes_on_the_results": {"doubts": ["Its top has no imaginary vibration among the atoms that were moved, so it's very flat, or needs more of the face to move.", "Intermediate 1 lies 1.12 eV above the path's start. No path up to it was converged, so a higher saddle may lie there.", "The single point of intermediate 1 has a force of 0.23 eV/Å, where the run that made its structure had 0.02.", "The single point of saddle 1, whose energy is the one used, lies 0.07 eV below the run that made its structure, so the two are probably in different electronic states."]}}], "rates": {"about": "Rates are by transition-state theory, from each named method's energies on r²SCAN+rVV10's structures, with a value for each temperature. The spread is the range of the methods' logarithms. rev-vdW-DF2 and optB88-vdW are close kin, so their agreement shows little. Gases are ideal, with their translation, rigid rotation, symmetry number and spin. Calculated vibrations are r²SCAN+rVV10's harmonic ones, of the whole molecule and of the surface's light atoms that it engages. A small imaginary one counts as real, and any under 50 cm⁻¹ is raised to that. Estimated vibrations come from a rule of ours, which turns a gas's rigid motions into soft vibrations and is fitted to calculated ones, so their prefactors are only typical ones. On 919 calculated states, most of them outside that fit, it misses the free energy's thermal part by 12% on average (about 13-fold in a rate at 280 °C), and by far more with bulky ligands, so it's shifted to match a like calculated state where there is one. Where H₂ meets a precursor's fragment, the estimate for a top or an added product is instead the median of the like calculated ones, which misses those by 7% on average. Every site is taken to cover 0.2 nm², to match the calculated one, to ignore its neighbours and to trap each molecule that strikes it while it's empty. Desorption follows from that by detailed balance. “At once” marks a constant over kT/h, about 10¹³ s⁻¹, where this theory fails and no spread is given. A reaction's rate is how fast an unreacted site is converted for good, if that were its only reaction. A product can fall back until its by-product leaves, or until a further step uses it up, which is assumed to take a second. Only the time that a site spends unreacted is counted, so a rate can exceed that step's. The rate includes the wait for a molecule, so it can't exceed the collisions, and methods that all reach that limit may still differ on the barrier. Tunnelling, other conformers and a weakly bound molecule's free gliding are left out, so the spread isn't the whole error. These are single steps on an ideal face, and not rates of growth.", "celsius": [150, 250, 350, 450], "gas_pressure_Pa": 10, "log10_collisions_with_a_site_per_second": [5.3, 5.2, 5.2, 5.1], "the_whole_molecule": {"vibrations": "calculated", "entropy_of_adsorption_J_per_mol_K_at_250_C_and_1_bar": -52, "desorption": {"log10_prefactor_per_second_at_250_C": 11.7, "log10_rate_constant_per_second": {"r²SCAN+rVV10": [12.1, 12.1, 12.0, 11.9], "rev-vdW-DF2": [12.0, 12.0, 11.9, 11.8], "optB88-vdW": [11.7, 11.7, 11.7, 11.7], "HSE06-D3(BJ)": [11.9, 11.9, 11.8, 11.8], "ωB97M-V": [12.0, 11.9, 11.9, 11.8], "spread": [0.4, 0.4, 0.3, 0.2]}}, "log10_share_of_sites_taken_if_it_did_not_react": {"r²SCAN+rVV10": [-6.9, -6.9, -6.8, -6.8], "rev-vdW-DF2": [-6.7, -6.8, -6.7, -6.7], "optB88-vdW": [-6.5, -6.5, -6.5, -6.5], "HSE06-D3(BJ)": [-6.6, -6.7, -6.7, -6.6], "ωB97M-V": [-6.7, -6.7, -6.7, -6.7], "spread": [0.4, 0.4, 0.3, 0.3]}}, "reactions": [{"equation": "Ru(PhEt)(Et-chd·H)* + H₂ → Ru(Et-chd·H)(H₂)* + PhEt, with further changes of bonds", "vibrations": "calculated", "over_its_transition_state_from_the_bound_molecule": {"log10_prefactor_per_second_at_250_C": 10.5, "arrhenius_activation_energy_eV_at_250_C": {"r²SCAN+rVV10": 1.22, "rev-vdW-DF2": 1.34, "optB88-vdW": 1.23, "HSE06-D3(BJ)": 1.18, "ωB97M-V": 1.33}, "log10_rate_constant_per_second": {"r²SCAN+rVV10": [-4.1, -1.3, 0.6, 1.9], "rev-vdW-DF2": [-5.5, -2.4, -0.4, 1.1], "optB88-vdW": [-4.2, -1.4, 0.5, 1.8], "HSE06-D3(BJ)": [-3.6, -0.9, 0.9, 2.2], "ωB97M-V": [-5.4, -2.4, -0.3, 1.2], "spread": [1.9, 1.5, 1.3, 1.1]}}, "log10_reverse_rate_constant_per_second": {"r²SCAN+rVV10": [-4.1, -1.0, 1.1, 2.6], "rev-vdW-DF2": [-4.3, -1.2, 0.9, 2.5], "optB88-vdW": [-4.0, -1.0, 1.1, 2.6], "HSE06-D3(BJ)": [-5.0, -1.7, 0.5, 2.1], "ωB97M-V": [-4.4, -1.2, 0.9, 2.4], "spread": [1.0, 0.7, 0.6, 0.5]}, "desorption_of_its_by_product": {"log10_prefactor_per_second_at_250_C": 16.8, "arrhenius_activation_energy_eV_at_250_C": {"r²SCAN+rVV10": 0.41, "optB88-vdW": 0.59, "HSE06-D3(BJ)": 0.5, "ωB97M-V": 0.48}, "log10_rate_constant_per_second": {"r²SCAN+rVV10": [11.9, 12.8, "at once", "at once"], "rev-vdW-DF2": [12.3, "at once", "at once", "at once"], "optB88-vdW": [9.8, 11.2, 12.1, 12.7], "HSE06-D3(BJ)": [10.8, 12.0, 12.8, "at once"], "ωB97M-V": [11.0, 12.2, 12.9, "at once"], "spread": [2.5, null, null, null]}}, "log10_chance_that_a_colliding_molecule_reacts_before_it_leaves": {"r²SCAN+rVV10": [-16.2, -13.4, -11.4, -10.0], "rev-vdW-DF2": [-17.5, -14.4, -12.3, -10.7], "optB88-vdW": [-16.0, -13.2, -11.2, -9.8], "HSE06-D3(BJ)": [-15.5, -12.8, -10.9, -9.6], "ωB97M-V": [-17.4, -14.3, -12.2, -10.7], "spread": [2.0, 1.6, 1.4, 1.1]}, "log10_rate_per_site_per_second_if_it_were_the_only_reaction": {"r²SCAN+rVV10": [-11.0, -8.2, -6.3, -4.9], "rev-vdW-DF2": [-12.2, -9.2, -7.1, -5.6], "optB88-vdW": [-10.7, -7.9, -6.1, -4.7], "HSE06-D3(BJ)": [-10.3, -7.6, -5.8, -4.5], "ωB97M-V": [-12.1, -9.1, -7.0, -5.5], "spread": [1.9, 1.6, 1.3, 1.1]}}, {"equation": "Ru(PhEt)(Et-chd·H)* + H₂ → RuH(PhEt)(Et-chd·H)* + H*, with that H on an atom that held the fragment, and then RuC₁₆H₂₄ leaves to the gas", "vibrations": "calculated", "over_its_transition_state_from_the_bound_molecule": {"log10_prefactor_per_second_at_250_C": 9.7, "log10_rate_constant_per_second": {"r²SCAN+rVV10": [-4.2, -1.6, 0.2, 1.5], "rev-vdW-DF2": [-4.1, -1.4, 0.4, 1.6], "optB88-vdW": [-4.1, -1.5, 0.3, 1.6], "HSE06-D3(BJ)": [-4.2, -1.5, 0.2, 1.5], "ωB97M-V": [-4.1, -1.5, 0.3, 1.6], "spread": [0.1, 0.2, 0.2, 0.1]}}, "log10_rate_per_site_per_second_if_it_were_the_only_reaction": {"r²SCAN+rVV10": [-11.1, -8.4, -6.6, -5.3], "rev-vdW-DF2": [-10.8, -8.2, -6.4, -5.1], "optB88-vdW": [-10.6, -8.0, -6.2, -5.0], "HSE06-D3(BJ)": [-10.9, -8.2, -6.4, -5.1], "ωB97M-V": [-10.8, -8.2, -6.4, -5.1], "spread": [0.5, 0.4, 0.4, 0.3]}}, {"equation": "Ru(PhEt)(Et-chd·H)* + H₂ → RuH(PhEt)* + Et-chd·H₂", "vibrations": "calculated and estimated", "over_its_transition_state_from_the_bound_molecule": {"log10_prefactor_per_second_at_250_C": 10.6, "log10_rate_constant_per_second": {"r²SCAN+rVV10": [-4.6, -1.7, 0.3, 1.7], "rev-vdW-DF2": [-6.2, -3.0, -0.8, 0.8], "optB88-vdW": [-4.9, -1.9, 0.1, 1.5], "HSE06-D3(BJ)": [-5.1, -2.1, -0.1, 1.4], "ωB97M-V": [-6.5, -3.3, -1.0, 0.6], "spread": [1.9, 1.6, 1.3, 1.1]}}, "log10_rate_per_site_per_second_if_it_were_the_only_reaction": {"r²SCAN+rVV10": [-11.5, -8.6, -6.6, -5.1], "rev-vdW-DF2": [-12.9, -9.7, -7.5, -5.9], "optB88-vdW": [-11.3, -8.4, -6.5, -5.0], "HSE06-D3(BJ)": [-11.8, -8.8, -6.8, -5.3], "ωB97M-V": [-13.3, -10.0, -7.8, -6.1], "spread": [2.0, 1.6, 1.3, 1.1]}}]}, "notes_on_the_results": {"doubts": ["The fragment is taken as given. By r²SCAN+rVV10 at 250 °C and 10 Pa it forms at 10^-8.0 s⁻¹ for each site, and falls back at 10^2.9 s⁻¹."]}, "run_times": ["r²SCAN+rVV10 relaxation, with the learned potential PET-MAD choosing the steps, 15 runs (109 to 150 atoms): 45 to 581 s each on 16 vCPUs (AMD EPYC, Intel Xeon).", "r²SCAN+rVV10 single point, with a search for lower electronic states, 33 runs (109 to 150 atoms): 99 to 512 s each on 16 vCPUs (AMD EPYC, Intel Xeon).", "r²SCAN+rVV10 relaxation of a molecule in the DFT code, with the learned potential PET-MAD choosing the steps, 3 runs (2 to 22 atoms): 13 to 71 s each on 8 vCPUs (AMD EPYC, Intel Xeon).", "r²SCAN+rVV10 single point of a molecule in the DFT code, with a search for lower electronic states, 3 runs (2 to 22 atoms): 18 to 193 s each on 8 vCPUs (AMD EPYC, Intel Xeon).", "search for the step's paths with the learned potential PET-MAD and D3(BJ), 3 runs (150 atoms): 5,541 to 12,293 s each on 32 vCPUs (Intel Xeon).", "first guesses at the step's saddles with the learned potential PET-MAD and D3(BJ), 3 runs (150 atoms): 418 to 718 s each on 16 vCPUs (AMD EPYC).", "searches for saddles and their ends with a learned potential, and not DFT, 9 runs (150 atoms): 19 to 417 s each on one shared H100.", "turning groups about their bonds, with no energies, 3 runs: 3 to 6 s each on 4 vCPUs (AMD EPYC, Intel Xeon).", "checks of the proposed structures with the learned potential PET-MAD and D3(BJ), 3 runs (150 atoms): 316 to 857 s each on 8 vCPUs (AMD EPYC).", "r²SCAN+rVV10 search for saddles and their ends in the DFT code, with the learned potential PET-MAD choosing the steps, 3 runs (150 atoms): 1,372 to 9,144 s each on 32 vCPUs (AMD EPYC, Intel Xeon).", "anneals by molecular dynamics, and relaxations with a learned potential, and not DFT, 3 runs (128 to 150 atoms): 53 to 61 s each on one shared H100.", "rev-vdW-DF2 single point of a molecule in the DFT code, with a search for lower electronic states, 3 runs (2 to 22 atoms): 10 to 55 s each on 8 vCPUs (AMD EPYC, Intel Xeon).", "optB88-vdW single point of a molecule in the DFT code, with a search for lower electronic states, 3 runs (2 to 22 atoms): 10 to 56 s each on 8 vCPUs (AMD EPYC, Intel Xeon).", "HSE06-D3(BJ) single point of a molecule in the DFT code, with a search for lower electronic states (2 atoms): 9 s on 8 vCPUs (AMD EPYC).", "ωB97M-V single point of a molecule in the DFT code, with a search for lower electronic states (2 atoms): 25 s on 8 vCPUs (AMD EPYC).", "rev-vdW-DF2 single point, with a search for lower electronic states, 3 runs (109 to 148 atoms): 35 to 153 s each on 16 vCPUs (AMD EPYC, Intel Xeon).", "optB88-vdW single point, with a search for lower electronic states, 3 runs (109 to 148 atoms): 41 to 119 s each on 16 vCPUs (AMD EPYC, Intel Xeon).", "HSE06-D3(BJ) single point, with a search for lower electronic states, 3 runs (109 to 148 atoms): 205 to 689 s each on 16 vCPUs (AMD EPYC, Intel Xeon).", "ωB97M-V single point, with a search for lower electronic states, 2 runs (109 to 148 atoms): 404 to 717 s each on 16 vCPUs (AMD EPYC).", "rev-vdW-DF2 single points on 3 structures in the DFT code, with a search for lower electronic states (150 atoms): 321 s on 16 vCPUs (Intel Xeon).", "optB88-vdW single points on 3 structures in the DFT code, with a search for lower electronic states (150 atoms): 149 s on 16 vCPUs (AMD EPYC).", "HSE06-D3(BJ) single points on 3 structures in the DFT code, with a search for lower electronic states (150 atoms): 675 s on 16 vCPUs (AMD EPYC).", "a run of the DFT code that needed more memory, 3 runs (128 to 150 atoms): 304 to 1,935 s each on 16 vCPUs (AMD EPYC, Intel Xeon).", "ωB97M-V single points on 3 structures in the DFT code, with a search for lower electronic states (150 atoms): 3,130 s on 32 vCPUs (Intel Xeon).", "HSE06-D3(BJ) single point of a molecule in the DFT code, with a search for lower electronic states, 3 runs (18 to 41 atoms): 22 to 63 s each on 16 vCPUs (AMD EPYC).", "ωB97M-V single point of a molecule in the DFT code, with a search for lower electronic states, 3 runs (18 to 41 atoms): 49 to 1,093 s each on 16 vCPUs (AMD EPYC, Intel Xeon).", "rev-vdW-DF2 single points on 5 structures in the DFT code, with a search for lower electronic states (150 atoms): 399 s on 16 vCPUs (Intel Xeon).", "optB88-vdW single points on 5 structures in the DFT code, with a search for lower electronic states (150 atoms): 982 s on 16 vCPUs (Intel Xeon).", "HSE06-D3(BJ) single points on 5 structures in the DFT code, with a search for lower electronic states (150 atoms): 4,596 s on 16 vCPUs (Intel Xeon).", "ωB97M-V single points on 5 structures in the DFT code, with a search for lower electronic states (150 atoms): 12,735 s on 16 vCPUs (Intel Xeon).", "r²SCAN+rVV10 search for saddles and their ends in the DFT code, with the learned potential PET-MAD choosing the steps, 2 runs (150 atoms): 2,361 to 3,842 s each on 16 vCPUs (AMD EPYC, Intel Xeon).", "rev-vdW-DF2 single points on 6 structures in the DFT code, with a search for lower electronic states (150 atoms): 1,213 s on 16 vCPUs (Intel Xeon).", "optB88-vdW single points on 6 structures in the DFT code, with a search for lower electronic states (150 atoms): 460 s on 16 vCPUs (AMD EPYC).", "HSE06-D3(BJ) single points on 6 structures in the DFT code, with a search for lower electronic states (150 atoms): 1,830 s on 16 vCPUs (AMD EPYC).", "ωB97M-V single points on 6 structures in the DFT code, with a search for lower electronic states (150 atoms): 12,195 s on 32 vCPUs (Intel Xeon).", "r²SCAN+rVV10 force constants by finite differences in the DFT code, 32 runs (41 to 150 atoms): 151 to 3,528 s each on 16 vCPUs (AMD EPYC, Intel Xeon).", "r²SCAN+rVV10 force constants by finite differences in the DFT code, 2 runs (2 to 18 atoms): 25 to 679 s each on 8 vCPUs (AMD EPYC).", "r²SCAN+rVV10 relaxation of a molecule in the DFT code, with the learned potential PET-MAD choosing the steps (41 atoms): 523 s on 16 vCPUs (Intel Xeon).", "r²SCAN+rVV10 single point of a molecule in the DFT code, with a search for lower electronic states (41 atoms): 190 s on 16 vCPUs (Intel Xeon).", "rev-vdW-DF2 single point of a molecule in the DFT code, with a search for lower electronic states (41 atoms): 87 s on 16 vCPUs (Intel Xeon).", "optB88-vdW single point of a molecule in the DFT code, with a search for lower electronic states (41 atoms): 61 s on 16 vCPUs (Intel Xeon).", "ωB97M-V single point, with a search for lower electronic states (128 atoms): 660 s on 32 vCPUs (AMD EPYC)."]}